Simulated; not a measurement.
{"formula": "Na4PbO4", "space_group": "P-1", "property": "point defect", "of": {"defect": "Pb on Na's site", "site": ["Na", "2i", 0.2357, 0.9808, 0.5677]}, "method": {"name": "r²SCAN supercell at one k-point, searched from several starting structures in PBEsol, relaxed in VASP, given its energies by single points in our DFT code, corrected for its size, and set against HSE06's band edges", "program": "VASP 6.6.1 for the supercells' structures, with our DFT code for their energies, our DFT code for the band edges and the permittivity, and pydefect 0.10.1 for the correction", "known_error": "This sort of defect wasn't checked systematically, but donors' levels deeper than 0.1 eV were 0.4 eV from measured ones on average, and anion vacancies' 0.6 eV; formation energies were 0.5 eV off for Schottky and Frenkel pairs, nearly all in halides, and a like calculation of neutral oxygen vacancies was 0.8 eV off. All those tests but the oxygen vacancies' had VASP's energies for the supercells, and not our DFT code's. The cells weren't relaxed again in our DFT code, which would usually change the energies only slightly. A capture's relaxation and emission peak are more sensitive to that."}, "notes": ["The remaining notes are on the crystal's structure and ground state.", "The gap in r²SCAN is typically 20 to 30% too narrow, by our tests."], "caution": "Some of these results are doubtful; see the notes after them.", "structure": {"cell": {"a": 5.931, "b": 5.936, "c": 8.965, "alpha": 70.93, "beta": 82.49, "gamma": 68.76}, "sites": [["Na", "2i", 0.2214, 0.1121, 0.2054], ["Na", "2i", 0.2357, 0.9808, 0.5677], ["Na", "2i", 0.2461, 0.564, 0.4086], ["Na", "2i", 0.2518, 0.7481, 0.9949], ["Pb", "2i", 0.225, 0.3389, 0.7709], ["O", "2i", 0.0107, 0.1155, 0.8041], ["O", "2i", 0.0147, 0.685, 0.6225], ["O", "2i", 0.3419, 0.348, 0.9734], ["O", "2i", 0.4915, 0.1996, 0.6146]], "relaxed_in": "r²SCAN", "starting_structure": "a calculated one from the Materials Project"}, "values": {"host_band_gap_eV": 2.81, "stable_charges": [3, 2, 1, 0], "further_charges_may_be_stable": true, "transition_levels": [{"charges": "+3/+2", "above_valence_band_eV": null, "below_conduction_band_eV": null}, {"charges": "+2/+1", "above_valence_band_eV": 0.97, "below_conduction_band_eV": 1.84}, {"charges": "+1/0", "above_valence_band_eV": null, "below_conduction_band_eV": null}], "formation_energy_with_fermi_level_at_valence_band_top_eV": {"+3": null, "+2": -1.92, "+1": -0.95, "0": null}, "formation_energy_with_fermi_level_in_mid_gap_eV": 0.46, "growth_for_these_energies": {"favours_the_defect": "most", "chemical_potentials_from_elements_at_0_K_eV": {"Pb": -1.43, "Na": -1.2}, "in_equilibrium_with": ["the phases into which the crystal would decompose, in its place", "solid Na₂PbO₃ from the Materials Project", "solid Na₆PbO₅ from the Materials Project", "solid Na₆Pb₂O₅ (structure by analogy)"]}, "opposite_growth": {"chemical_potentials_from_elements_at_0_K_eV": {"Pb": -2.65, "Na": -1.51}, "in_equilibrium_with": ["the phases into which the crystal would decompose, in its place", "O₂ gas at 1000 K and 1 bar", "solid Na₂PbO₃ from the Materials Project", "solid Na₆PbO₅ from the Materials Project"], "adds_to_formation_energy_eV": 0.91}, "unpaired_electrons": {"+3": 0, "+2": 1, "+1": 0}, "capture_of_a_carrier": {"charge_before": 2, "captures": "electron", "zero_phonon_line_eV": 1.84, "relaxation_energy_eV": 0.72, "mean_phonon_energy_meV": 40, "huang_rhys_factor": 18.2, "classical_barrier_to_nonradiative_capture_eV": 0.44, "emission_peak_if_radiative_eV": 1.12, "emission_width_at_300_K_eV": 0.5}}, "ground_state": {"method": "r²SCAN", "program": "our DFT code", "energy_above_hull_meV_per_atom": 22, "magnetic_order": "none"}, "notes_on_the_results": {"notes": ["Charges from +3 to +1 were calculated, in a supercell of 54 atoms whose images lie 9.8 Å apart. There, at one mean-value k-point, away from Γ, VASP relaxed 13 defect structures with PBEsol, and then, with r²SCAN, the best at each charge that the defect held. A relaxation stops, often at its first step in the second functional, once it is predicted to gain under 4 meV more in the first or 8 meV in the second, and that gain is counted. One that runs out of steps may have up to 50 meV left. The size correction (after Kumagai and Oba) uses a static permittivity of 6.7 to 8.5 by axis. Of three sites it is on the one that is lowest at a charge of +3, by 0.16 and 0.46 eV in PBEsol. Its other charges were started only there, and on another site its levels may differ. Of the four sites that Na has, only three were calculated.", "Aligned by the mean electrostatic potential, HSE06's valence-band top lies 0.70 eV below r²SCAN's, and its conduction-band bottom 0.30 eV above r²SCAN's, whose gap is 1.82 eV with the supercell's settings. These values leave out spin–orbit coupling, which hardly changes the ground state's gap. Unless it is said below, a deep level stays put while those edges move, so its depth changes by that edge's shift.", "The formation energies and levels are from single points in our DFT code with r²SCAN, at the same k-point, on the structures that VASP relaxed: the perfect cell's and the defect's at charges of +3, +2 and +1. The elements' energies are our DFT code's too, as the chemical potentials are. The structures, the spins, the orbitals that decide which states count, the band masses and the relaxation that follows a capture are VASP's. So are r²SCAN's own gap and band edges above, and the energy by which the perfect crystal traps a carrier, which therefore compares only roughly with the energies here.", "At a charge of +3, it has 5 O at 2.13 to 2.25 Å, where Na had 5 O at 2.32 to 2.55 Å. At a charge of +2, with one unpaired electron and 72% of the atoms' spin on four O and one Pb, it has 5 O at 2.21 to 2.38 Å, where Na had 5 O at 2.32 to 2.55 Å. At a charge of +1, it has 5 O at 2.29 to 2.52 Å, where Na had 5 O at 2.32 to 2.55 Å.", "These energies put the crystal 22 meV per atom above its competing phases of other formulas, which is within the functional's error, so it is taken as level with them, which narrows the chemical potentials' range or fixes them.", "At a charge of +2 the defect can capture an electron from the conduction-band bottom, which frees 1.84 eV. The atoms then move, by 2.7 amu^½ Å in mass-weighted distance, and give 0.72 eV to phonons, so the emission peaks at 1.12 eV. Of that relaxation, 0.30 eV is the correction for the cell's size, mostly for the ions' polarisation beyond it. The motion and its forces are only those within the cell. By the forces that set off that motion, the phonons' mean energy is 40 meV, and so the Huang–Rhys factor is 18. That makes the band 0.40 eV wide at half its height in the cold, and 0.50 eV at 300 K. The two states' parabolas cross 0.44 eV up, which is the classical barrier to capture without light. Any error in HSE06's gap passes into these energies. Stiff modes rule the phonons' mean energy, so the Huang–Rhys factor is a lower bound. In our tests in GaN, this method's emission peaks were 0.15 to 0.9 eV too low.", "No run was made at a charge of 0, so a deeper state there isn't ruled out. No run was made at a negative charge, since the search stops where PBEsol shows no level of the defect's own for more electrons, so such a state isn't ruled out. No search was made for a distortion that traps its electron on the host's atoms, and one so light is taken to stay free.", "O₂ is taken as no richer than at 1000 K and 1 bar, and all else is at 0 K. With the Fermi level near enough to the valence-band top its energy may be below zero, and if so it would form until it had pushed the Fermi level back.", "The size correction reaches 2.9 eV, so the energy at a charge of +3 is less sure. By this method, the last hole at a charge of +3 is bound hardly more deeply, if at all, than one that traps itself in the perfect crystal, which gains 0.72 eV with its self-interaction avoided. So it may belong or pass to the host, and that charge may not be stable. The charge +2 is stable by only 0.08 eV, which is within this method's error, so it may not be stable at all. Only the nearest neighbours are listed, so longer bonds may be left out. In such a compound of Pb, HSE06's gap may be too wide as well as too narrow, and the levels' depths err with it. The edges' error also passes into the formation energies of charged states, and of those with a shallow or localised carrier.", "At one or more charges, the potentials at the distant atoms, on which the correction for the supercell's size is aligned, disagree among themselves. So that correction is unusually uncertain there, and the values that it's likeliest to spoil aren't given.", "At some charges this defect may be lower with a carrier that traps itself beside it, since such a trap wasn't sought at every charge. So the values that this is likeliest to change aren't given, and the others are for the structures that were found.", "The remaining notes are on the crystal's structure and ground state.", "Learned potentials relaxed some other structures of this formula and put them higher, and DFT didn't calculate them, so one may still be lower."]}, "run_times": {"this_property": ["Our DFT code, r²SCAN single point (18 atoms, 32 k-points): 19 s on 4 vCPUs (AMD EPYC).", "Our DFT code, HSE06 single point (18 atoms, 32 k-points): 1.8 min on 16 vCPUs (AMD EPYC).", "Our DFT code, r²SCAN single point with band energies (18 atoms, 75 k-points, bands at 4 k-points): 8 s on 16 vCPUs (AMD EPYC).", "Our DFT code, r²SCAN DFPT Γ-point phonons, permittivity and Born charges with their ground state (18 atoms, 60 k-points, further k-points of its own for the field's response): 94 s on 16 vCPUs (AMD EPYC).", "pydefect, finite-size charge corrections, 18 runs: 2 to 3 s each on 4 vCPUs, summing to 42 s.", "Our DFT code, r²SCAN single point, 4 runs (54 atoms, 1 k-point): from 16 s to 56 s (spin-polarised, charged cell) on 4 vCPUs (Intel Xeon), summing to 2.5 min.", "Its runs, timed or not, include those on the perfect crystal, and any on an element, but not those behind its hull of competing phases."]}}